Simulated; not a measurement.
{"step": "IrO(chd)* → Ir(chd)* + O*", "abbreviations": {"chd": "1,3-cyclohexadiene, C6H8"}, "face": "Ir(100)", "about": "Part of a network of reactions for the thermal atomic layer deposition of Ir on itself. The slab was cut from the crystal at rev-vdW-DF2's lattice (a = 3.859 Å), and is 7.7 Å thick, with its lowest 60% of atoms held. In rev-vdW-DF2 its surface energy is 22% above that of the lowest face that was tried, (111). In rev-vdW-DF2's tests of this slab with Cl, CO and an adatom, a finer k-mesh than the energies' moved an energy of adsorption by up to 0.009 eV (0.5%), a wider cell (where the site was the same) by 0.02 eV (0.9%), and more held layers by 0.06 eV (3.3%), where the percentages are of those energies' mean size. This face is as it was cut. A real clean Ir(100) takes on a denser, nearly hexagonal top layer, which many adsorbates undo, and which wasn't calculated.", "method": "Plane-wave PAW DFT in our DFT code. rev-vdW-DF2 made the structures and vibrations, from starts that learned potentials proposed, and r²SCAN+rVV10, optB88-vdW and RPBE are single points on those structures. optB88-vdW is close kin to rev-vdW-DF2, so their agreement shows little, and RPBE has no dispersion, so it binds large fragments too weakly. A star marks what is adsorbed. Each fragment is alone in its cell on a clean face, where a film that grows is crowded and rough. Energies are electronic, with no zero-point energy unless they say so. The slab is Ir80, with its lowest 48 atoms held, in a cell of 1.19 nm² by 27.5 Å, with a dipole correction. Its k-mesh is 2×2 shifted for structures and 3×3 shifted for energies, which are extrapolated from a Gaussian smearing of 0.2 eV. Each energy had a search for lower electronic states. rev-vdW-DF2's also tested for a magnet, and the other methods have spin only where it found one. Wavenumbers are with the slab held still, so by the reduced mass the stretch of a bond to one of its atoms is too low, by up to about half where that atom is much the lighter. Reactants and products are each at their lowest found, and apart, from runs that aren't among those timed here. Atoms count as bonded within 1.22 times the sum of their covalent radii plus 0.1 Å, and hollows of different stacking aren't told apart.", "search": "The learned potential PET-MAD began 18 scans and 40 guesses with the bonds half made, and refined the lowest, which it also tried at 24 other places. Another learned potential climbed from 32 copies of the lowest tops. A second search began from a low pose of IrO(chd)* that DFT had relaxed. DFT tried 4 of the lowest paths, and a lower one may exist. Moves between sites and conformers are taken to be faster than the step. One calculator jumped between all these structures, which is the likely cause of any warning on its trajectory's energy.", "known_errors": ["Against 15 barriers of small molecules on Ru, Rh, Ir and NiAl, derived from measurements (three are those of functionals that match molecular beams, one of them RPBE), the mean absolute error was 0.41 eV (46% of the mean size) in rev-vdW-DF2, 0.50 (55%) in r²SCAN+rVV10, 0.35 (39%) in optB88-vdW and 0.16 (18%) in RPBE. On average rev-vdW-DF2 put the 7 from the gas 0.56 eV (77%) too low, the 5 splittings on the surface 0.29 eV (31%) too low and the 3 recombinations 0.28 eV (22%) too high. In rev-vdW-DF2, 29 differences between them of over 0.2 eV (0.87 on average) were 58% off, and 86% had the right sign. So rev-vdW-DF2 missed our pass mark (0.2 eV and 25%, with differences under 50% off and 85% right in sign). RPBE met it. Trends between faces are barely tested. No measured case had a halogen, a precursor or a large ligand, or was on Mo or a silicide.", "In all 26 whole reactions that were checked against tabulated enthalpies (of metal halides, carbonyls and RuO₄), all four methods put the way from the gaseous precursor to the film too far uphill, by a mean 1.6 to 1.9 eV a molecule (47% to 57% of the mean size). Their spread doesn't show this error, and how it's shared among the steps is unknown.", "A random 162 steps were searched again on PET-MAD alone, about three times as hard and from another seed. In rev-vdW-DF2 its top was over 0.1 eV lower (about 14% of a typical barrier) in 24, and that much higher in 11. Only 10 of the lower ones were converged saddles that lead to the products, and those were at most 0.5 eV lower.", "As a test of the program alone, VASP made r²SCAN+rVV10 single points on the same structures for 1099 steps of smaller fragments without spin. Its barriers differed from our DFT code's by a mean 0.004 eV (0.6% of their mean size), and by at most 0.03."], "outcome": "The top is a saddle that was converged on DFT's forces, with a negative curvature along its mode. DFT relaxations from its two sides gave the structures before and after it. Those could stop at 0.05 eV/Å, so either may be a shelf and no true minimum.", "top_above_the_reactants_eV": {"rev-vdW-DF2": 0.6, "r²SCAN+rVV10": 0.62, "optB88-vdW": 0.57, "RPBE": 0.62, "range": "0.05 eV, 8% of their mean size (0.05 eV without RPBE)"}, "reaction_energy_eV": {"rev-vdW-DF2": -0.18, "r²SCAN+rVV10": -0.17, "optB88-vdW": -0.23, "RPBE": -0.66, "range": "0.49 eV, 158% of their mean size (0.06 eV without RPBE)", "signs": "agree"}, "rates": {"about": "By transition-state theory, at kT/h over the highest in free energy of the top and the two sides, with no tunnelling, diffusion or count of equivalent paths. Where two fragments meet, a constant is per site, and is to be multiplied by both coverages. The adsorbate's atoms vibrate harmonically on a rigid slab, with imaginary modes and those under 50 cm⁻¹ raised to that, which understates the entropy of what is loosely bound.", "°C": [200, 300, 400], "forward": {"rev-vdW-DF2_zero_point_change_to_the_top_eV": -0.02, "rev-vdW-DF2_prefactor_over_the_top_at_300_°C_per_s": "4.6e+12", "log10_rate_constant_per_s": {"rev-vdW-DF2": [6.4, 7.5, 8.3], "r²SCAN+rVV10": [6.2, 7.4, 8.2], "optB88-vdW": [6.8, 7.8, 8.6], "RPBE": [6.2, 7.4, 8.2], "range": [0.6, 0.4, 0.4], "range_without_RPBE": [0.6, 0.4, 0.4]}}, "backward": {"rev-vdW-DF2_zero_point_change_to_the_top_eV": -0.07, "rev-vdW-DF2_prefactor_over_the_top_at_300_°C_per_s": "3.2e+11", "log10_rate_constant_per_s": {"rev-vdW-DF2": [3.9, 5.2, 6.2], "r²SCAN+rVV10": [3.7, 5.1, 6.1], "optB88-vdW": [3.7, 5.0, 6.0], "RPBE": [-1.5, 0.8, 2.4], "range": [5.4, 4.4, 3.8], "range_without_RPBE": [0.2, 0.2, 0.2]}}}, "in_rev-vdW-DF2": {"apart": {"IrO(chd)*": "Ir to 4 Ir; C to 1 Ir (×2); O to 1 Ir", "Ir(chd)*": "Ir to 4 Ir", "O*": "O to 2 Ir"}, "along_the_path": {"before": {"eV_against_the_top_on_the_structures_mesh": -0.62, "parting_Ir1–O16_Å": 1.88, "bonded": "Ir to 4 Ir; C to 1 Ir (×2); O to 1 Ir"}, "top": {"eV_against_the_top_on_the_structures_mesh": 0.0, "parting_Ir1–O16_Å": 2.3, "bonded": "Ir to 4 Ir; C to 1 Ir (×2); O to 1 Ir"}, "after": {"eV_against_the_top_on_the_structures_mesh": -0.52, "parting_Ir1–O16_Å": 3.21, "bonded": "Ir to 4 Ir; C to 1 Ir (×2); O to 2 Ir"}}, "at_the_top": {"bonds_to_the_slab_Å": {"Ir1–Ir(s)": [2.47, 2.56, 2.7, 2.83], "C4–Ir(s)": [2.17], "C6–Ir(s)": [2.18], "O16–Ir(s)": [1.92]}, "own_bonds_Å": {"Ir1–C2": 2.12, "C2–C4": 1.48, "C4–C6": 1.5, "C6–C8": 1.53, "C8–C11": 1.53, "Ir1–C14": 2.16, "C2–C14": 1.44, "C11–C14": 1.52, "Ir1–O16": 2.3}, "bader_charge_e": -0.6, "bader_charges_e": {"Ir1": 0.28, "C2": -0.1, "C4": -0.09, "C6": -0.1, "C8": 0.05, "C11": 0.04, "C14": -0.1, "O16": -0.77}, "work_function_eV": {"clean": 5.81, "with_it": 4.85}, "d_band_centre_of_the_bonded_atoms_when_clean_eV": -2.02, "largest_move_of_a_slab_atom_Å": 0.17, "wavenumbers_cm-1": "247i 66 83 104 125 141 182 197 217 251 361 406 456 507 513 558 572 689 776 815 834 871 897 920 929 967 1016 1054 1087 1121 1154 1175 1253 1269 1293 1311 1330 1376 1407 1409 2807 2874 2884 2911 2968 2970 2998 3029", "structure_Å": "Ir1 0.00 0.00 1.79; C2 1.00 -1.45 2.97; H3 0.21 -2.02 3.47; C4 1.94 -2.25 2.16; H5 1.76 -3.34 2.25; C6 3.40 -1.91 2.17; H7 4.01 -2.82 2.37; C8 3.78 -0.80 3.15; H9 4.79 -0.41 2.92; H10 3.85 -1.29 4.14; C11 2.78 0.35 3.25; H12 2.87 0.98 2.34; H13 3.07 1.01 4.09; C14 1.36 -0.14 3.46; H15 0.85 0.21 4.36; O16 -1.11 2.01 1.66; Ir(s) -1.49 -1.68 0.06; Ir(s) -1.61 1.03 0.09; Ir(s) 1.27 -1.74 0.16; Ir(s) 1.33 1.06 0.00; Ir(s) 3.96 -1.68 0.08"}}, "run_times": ["a search for a fragment's poses with the learned potential PET-MAD (96 atoms): 780 s on 16 vCPUs (Intel Xeon).", "a search for a step's saddles with the learned potential PET-MAD, 2 runs (96 atoms): 629 to 669 s each on 16 vCPUs (AMD EPYC, Intel Xeon).", "rev-vdW-DF2 search for a saddle and its ends in our DFT code, with the learned potential PET-MAD choosing the steps, 2 runs (96 atoms): 1,023 to 1,466 s each on 16 vCPUs (AMD EPYC, Intel Xeon).", "rev-vdW-DF2 relaxation of a slab in our DFT code (80 atoms): 58 s on 16 vCPUs (Intel Xeon).", "rev-vdW-DF2 single point on a slab in our DFT code, with a search for lower electronic states, 3 runs (80 to 96 atoms): 70 to 1,232 s each on 16 vCPUs (AMD EPYC, Intel Xeon).", "r²SCAN+rVV10 single point on a slab in our DFT code, with a search for lower electronic states, 2 runs (80 to 96 atoms): 261 to 342 s each on 16 vCPUs (AMD EPYC).", "optB88-vdW single point on a slab in our DFT code, with a search for lower electronic states, 2 runs (80 to 96 atoms): 65 to 117 s each on 16 vCPUs (AMD EPYC).", "RPBE single point on a slab in our DFT code, with a search for lower electronic states, 2 runs (80 to 96 atoms): 49 to 93 s each on 16 vCPUs (AMD EPYC).", "searches for saddles and their ends with a learned potential, and not DFT (96 atoms): 25 s on one shared H100.", "rev-vdW-DF2 force constants of an adsorbate by finite differences in our DFT code, 3 runs (96 atoms): 804 to 940 s each on 16 vCPUs (AMD EPYC)."]}